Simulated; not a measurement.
{"formula": "Li8N2Se", "space_group": "I4_1md", "property": "point defect", "of": {"defect": "S on N's site"}, "method": {"name": "HSE06 supercell at one k-point, with the atoms held where r²SCAN left them after a search in PBEsol, and corrected for its size", "program": "VASP 6.6.1, with our DFT code for the band gap and the permittivities, and pydefect 0.10.1 for the correction"}, "notes": ["Charges from +1 to −1 were calculated, in a supercell of 88 atoms whose images lie 9.9 Å apart. There, at one mean-value k-point, away from Γ, VASP relaxed ten defect structures with PBEsol, and then, with r²SCAN, the best at each charge that the defect held. A relaxation stops, often at its first step in the second functional, once it is predicted to gain under 4 meV more in the first or 8 meV in the second, and that gain is counted. One that runs out of steps may have up to 50 meV left. The size correction (after Kumagai and Oba) uses a static permittivity of 18.5 to 18.6 by axis.", "Only the nearest neighbours are listed, so longer bonds may be left out.", "The remaining notes are on the crystal's structure and ground state.", "The gap in r²SCAN is typically 20 to 30% too narrow, by our tests."], "caution": "Some of these results are doubtful; see the notes after them.", "values": {"host_band_gap_eV": 3.0, "stable_charges": [1, 0], "transition_levels": [{"charges": "+1/0", "above_valence_band_eV": 2.99, "below_conduction_band_eV": 0.01, "kind": "shallow donor"}]}, "structure": {"cell": {"a": 7.02, "c": 9.897}, "sites": [["Li", "4a", 0, 0, 0], ["Li", "4a", 0, 0, 0.4229], ["Li", "8b", 0, 0.1533, 0.1935], ["Li", "16c", 0.1881, 0.2353, 0.5584], ["N", "8b", 0, 0.2685, 0.3841], ["Se", "4a", 0, 0, 0.7349]], "relaxed_in": "r²SCAN", "starting_structure": "a calculated one from the Materials Project"}, "ground_state": {"method": "r²SCAN", "program": "our DFT code", "energy_above_hull_meV_per_atom": 0, "magnetic_order": "none"}, "notes_on_the_results": {"notes": ["VASP then ran HSE06 on two of the defect's structures and on the perfect cell, with the atoms held. Those are the states that were stable in r²SCAN or might become so, and the hybrid hasn't tested any other charge. The valence-band top is the perfect cell's highest level, moved by r²SCAN's step from its k-point to the true top, and the gap of 3.0 eV is HSE06's by our DFT code.", "As the Fermi level rises through the gap, the defect's charge goes from +1 to 0. (+1/0) is shallow: no deeper state of its electron was found, and a hydrogen-like model with a calculated band mass of 0.36 free-electron masses binds it by roughly 0.014 eV. No negative state was found to be stable in the gap.", "Counting from the valence-band top, the study from r²SCAN's energies, in the same gap, has (+1/0) shallow, about 0.014 eV from the conduction-band bottom by a hydrogen-like model.", "At a charge of +1, it has 9 Li at 2.21 to 2.52 Å, where N had 9 Li at 1.92 to 2.18 Å.", "In HSE06 some of the charge is in a band at a charge of 0, so that state is left out.", "At a charge of −1 the extra electrons spread widely from each of the search's usual starting structures that settled in PBEsol, whose conduction band lies too low. So four distorted starting structures were relaxed again at a k-point where that band lies 0.27 eV higher. None gave a settled structure with those electrons localised in the gap. A DX centre isn't ruled out.", "These further numbers aren't settled. A state at a charge of 0 isn't counted, since some of the charge is in a band. If it is counted, then by HSE06's own states, at +1 and 0, (+1/0) lies 0.31 eV inside the conduction band. The energy of so spread an electron depends on the cell. At its one k-point, the perfect crystal's lowest empty level lies 0.59 eV above the conduction-band bottom, and the electron gains up to 0.13 eV by exchange with itself.", "A shallow level's depth isn't the hybrid's own, since the model takes its mass and permittivity from the study in r²SCAN. HSE06 often makes so wide a gap too narrow, by a few tenths of an eV or, in the widest, by over 2 eV, so levels may lie further from one edge or both than is given, and one just inside the true gap may be missed."], "on_the_method": {"known_error": "Twenty donors' levels were 0.13 eV from measured ones on average, but the eight deeper than 0.1 eV were 0.3 off and the worst 1.2."}}, "run_times": {"this_property": ["Our DFT code, r²SCAN single point (22 atoms, 75 k-points): 10 s on 4 vCPUs (Intel Xeon).", "Our DFT code, HSE06 single point with band energies (22 atoms, 75 k-points, bands at 4 k-points): 1.8 min on 16 vCPUs (Intel Xeon).", "Our DFT code, r²SCAN single point with band energies (22 atoms, 75 k-points, bands at 4 k-points): 12 s on 4 vCPUs (Intel Xeon).", "Our DFT code, r²SCAN DFPT Γ-point phonons, permittivity and Born charges with their ground state (22 atoms, 75 k-points, further k-points of its own for the field's response): 41 s on 16 vCPUs (AMD EPYC).", "pydefect, finite-size charge corrections, 10 runs: 3 to 4 s each on 4 vCPUs, summing to 36 s.", "Its runs, timed or not, include those on the perfect crystal, and the semilocal search for the defect's structures."]}}